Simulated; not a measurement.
{"formula": "HfRu2RhB", "space_group": "P4/mmm", "property": "orbital make-up of the electronic states", "method": {"name": "r²SCAN, with Löwdin's projections of the states", "program": "our DFT code", "known_error": "In our tests on 61 crystals, our DFT code and VASP agreed within 0.05 eV on a centre and 1 point on a share nine times in ten, but another choice of orbitals often changes a share by 10 to 60% of itself, and typically moves a centre by 0.1 eV, or by 0.3 for an early metal's d and 0.7 for a metal's p."}, "notes": ["Our DFT code projects the states on free atoms' orbitals, made orthogonal by Löwdin's method, and our own script averages over energy, so counts and shares are approximate.", "A shell's centre is the mean energy of the middle 80% of its filled states, over all its element's atoms, and its marks are the means around their 10% and 90% points. Its count includes its share of the bonds, so a formally empty shell has one too.", "Energies are from the Fermi level, and states are counted down to −12 eV, or −17 for Hf 5d and B 2p. A shell may have gaps between its marks, so its centre is a mean and needn't be a level. Weight in a distant band can pull a mark far out, and the centre too.", "Densities of states are of both spins, and are converged to about 5%, except beside narrow peaks and in dips. Those at the Fermi level are averaged over about 0.1 eV, so beside a steep edge they take in its tail.", "The rest of the states lies in shells that aren't named, such as most elements' outer s, or in no orbital, as between the atoms. Most metals' empty p shells aren't projected on, so their neighbours' counts and shares take in part of that weight.", "These states are calculated without spin–orbit coupling, which would split Hf 5d."], "structure": {"cell": {"a": 4.109, "c": 4.047}, "sites": [["Hf", "1a", 0, 0, 0], ["Ru", "2e", 0, 0.5, 0.5], ["Rh", "1c", 0.5, 0.5, 0], ["B", "1d", 0.5, 0.5, 0.5]], "relaxed_in": "r²SCAN", "starting_structure": "a calculated one from the Alexandria database"}, "values": {"filled_shells": {"Hf 5d": {"electrons_per_atom": 2.7, "centre_eV": -2.79, "lower_mark_eV": -5.0, "upper_mark_eV": -1.0}, "Ru 4d": {"electrons_per_atom": 7.3, "centre_eV": -2.71, "lower_mark_eV": -5.5, "upper_mark_eV": -0.9}, "Rh 4d": {"electrons_per_atom": 8.2, "centre_eV": -3.37, "lower_mark_eV": -5.7, "upper_mark_eV": -1.3}, "B 2p": {"electrons_per_atom": 2.4, "centre_eV": -4.73, "lower_mark_eV": -6.7, "upper_mark_eV": -1.6}}, "states_at_the_fermi_level_per_eV_per_atom": 0.33, "mean_states_per_eV_per_atom_in_ranges_from_the_fermi_level": {"−1.5 to 0 eV": 0.89, "−0.3 to 0 eV": 0.3, "0 to 0.3 eV": 0.36, "0 to 1.5 eV": 0.28}, "shares_at_the_fermi_level_percent": {"Ru 4d": 73, "Rh 4d": 18, "Hf 5d": 2, "B 2p": 1, "the rest": 5}, "states_at_the_fermi_level_per_eV_per_atom_of_its_element": {"Hf 5d": 0.04, "Ru 4d": 0.6, "Rh 4d": 0.3, "B 2p": 0.013}}, "ground_state": {"method": "r²SCAN", "program": "our DFT code", "energy_above_hull_meV_per_atom": 25, "magnetic_order": "none"}, "notes_on_the_results": {"notes": ["Within 1.5 eV of the Fermi level the density of states, per eV and atom and averaged over about 0.1 eV, is highest (1.86) at −1.15 eV. It stays above half of that from −1.73 to −0.83 eV, which reaches beyond those 1.5 eV. Within 1.5 eV of the Fermi level it is lowest (0.034) at +1.15 eV."]}, "run_times": {"this_property": ["Our DFT code, r²SCAN single point with density of states (5 atoms, 9×9×9 k-mesh, 16×16×16 k-mesh for the density of states): 23 s on 4 vCPUs (AMD EPYC)."]}}